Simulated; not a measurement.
{"formula": "AuAl5Te8", "space_group": "P-42m", "property": "dielectric response", "method": {"name": "r²SCAN perturbation theory for the field, and r²SCAN+rVV10 finite displacements for the vibrations, at 0 K", "program": "dft", "known_error": "In our tests against measurements, in r²SCAN, electronic permittivities over 5, in transition metals' compounds, were typically 16% too high (12 crystals), and static ones under 20 in those compounds were 13% off (10, mostly measured at room temperature)."}, "notes": ["In our tests on crystals that have gaps under 1.5 eV and no Pb or Bi, the electronic permittivity was up to 40% off.", "The indices and the reflectance, at normal incidence, hold well below the gap and above the vibrations, and the polarisability is by Clausius and Mossotti's relation. A single permittivity is a mean over directions, and the single index and the reflectance follow from the mean electronic permittivity. The principal indices are listed lowest first, and the birefringence is their spread.", "Tensors have x along a and y in the plane of a and b, and a Born tensor is that of the atom at its site's listed position, with a row for each direction of the field. An element's sites are numbered in the structure's order.", "The listed frequencies are harmonic, at Γ and transverse, with each degenerate set given once. Stability away from Γ wasn't calculated.", "The static permittivity is for a cell that keeps its shape, so it leaves out any part from a piezoelectric strain.", "The values leave out spin–orbit coupling.", "The remaining notes are on the crystal's structure and ground state.", "Without spin–orbit coupling, a narrow gap in r²SCAN+rVV10 of a compound of Sb, Te, Hg or Tl can be too wide as well as too narrow."], "caution": "Some of these results are doubtful; see the notes after them.", "structure": {"cell": {"a": 5.936, "c": 12.207}, "sites": [["Au", "1a", 0, 0, 0], ["Al", "1b", 0.5, 0.5, 0.5], ["Al", "4m", 0, 0.5, 0.2493], ["Te", "4n", 0.2324, 0.2324, 0.3861], ["Te", "4n", 0.2703, 0.2703, 0.8759]], "relaxed_in": "r²SCAN+rVV10", "starting_structure": "a guess, made by putting other elements into a structure that a learned potential had relaxed, and scaling its cell"}, "values": {"static_permittivity": 10.5, "electronic_permittivity": 8.04, "ionic_permittivity": 2.44, "refractive_index": 2.84, "principal_refractive_indices": [2.816, 2.816, 2.876], "birefringence": 0.061, "reflectance_below_the_gap": 0.229, "electronic_polarisability_Å3_per_formula_unit": 72.0, "static_permittivity_tensor": [[10.3, 0, 0], [0, 10.3, 0], [0, 0, 10.8]], "electronic_permittivity_tensor": [[7.93, 0, 0], [0, 7.93, 0], [0, 0, 8.27]], "born_charges_e": [{"site": "Au", "mean": 1.1, "tensor": [[1.08, 0, 0], [0, 1.08, 0], [0, 0, 1.16]]}, {"site": "Al1", "mean": 2.41, "tensor": [[2.14, 0, 0], [0, 2.14, 0], [0, 0, 2.95]]}, {"site": "Al2", "mean": 2.48, "tensor": [[2.59, -0.48, 0], [0.67, 2.62, 0], [0, 0, 2.22]]}, {"site": "Te1", "mean": -1.81, "tensor": [[-1.77, 0.52, -0.32], [0.52, -1.77, -0.32], [-0.35, -0.35, -1.89]]}, {"site": "Te2", "mean": -1.55, "tensor": [[-1.65, 0.72, 0.39], [0.72, -1.65, 0.39], [-0.07, -0.07, -1.36]]}], "infrared_active_frequencies_cm-1": [29, 35, 54, 67, 73, 85, 94, 112, 122, 137, 240, 265, 283, 304, 317, 341, 352], "permittivity_that_each_adds": [0.0, 0.29, 0.01, 0.03, 0.0, 0.02, 0.06, 0.0, 0.14, 0.0, 0.59, 0.06, 0.32, 0.66, 0.01, 0.07, 0.17], "other_optical_frequencies_cm-1": [68, 70, 86, 108, 135, 135, 145, 145, 284, 286, 363], "highest_polar_longitudinal_frequency_cm-1": 365}, "ground_state": {"method": "r²SCAN+rVV10", "program": "dft", "energy_above_hull_meV_per_atom": 17, "magnetic_order": "none"}, "notes_on_the_results": {"notes": ["The least direct gap is only 1.27 eV in r²SCAN+rVV10, whose gaps are usually too narrow, so the electronic permittivity and the figures that grow with it may be too large. In our tests r²SCAN's ε∞ was 7% above measurement in GaAs, but 29% in Cu₂O, whose band edge has d states.", "Of the 2.44 that the ions add to the mean permittivity, 0.66 comes from the vibration at 304 cm⁻¹ (kinetic energy 84% Al and 16% Te), 0.59 from that at 240 cm⁻¹ (81% Al and 19% Te) and 0.32 from that at 283 cm⁻¹ (86% Al and 14% Te). The lowest vibration that adds 0.1 or more is at 35 cm⁻¹ (65% Au and 34% Te), and adds 0.29. The polar vibrations' mean frequency, weighted by what each adds and taken over inverse squares, is 91 cm⁻¹.", "The lowest optical vibration's kinetic energy is 51% Au and 44% Te, and the highest one's 91% Al."]}, "run_times": {"this_property": ["r²SCAN+rVV10 finite-difference Γ-point phonons with their ground state (14 atoms, 64 k-points): 3.3 min on 16 vCPUs (Intel Xeon).", "r²SCAN DFPT permittivity and Born charges with their ground state (14 atoms, 64 k-points, further k-points of its own for the field's response): 43 s on 16 vCPUs (AMD EPYC).", "Together these used 64 vCPU-minutes."]}}